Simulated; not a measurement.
{"formula": "Ca5Pu3N8", "space_group": "R-3m", "property": "electric field gradients and quadrupole couplings", "method": {"name": "r²SCAN", "program": "dft", "known_error": "In our tests on 74 crystals, none a known magnet or with a U, 83 quadrupole couplings lay typically 10% from the measured ones, but small ones can be far off, and in four salts with nearly degenerate d orbitals Fe's Mössbauer splittings were mostly 1.6 to 3 times too large."}, "notes": ["The gradients are for atoms at rest. Vzz is the tensor's principal value of largest size. A coupling is the size of eQVzz/h, for the isotope's tabulated quadrupole moment Q (Stone, IAEA, INDC(NDS)-0833, 2021). A site's number counts its element's sites in the structure's order.", "Spin–orbit coupling is left out, which can move the gradients at and beside Pu. In our tests it moved some heavy elements' by next to nothing, and Bi's in Bi₂Se₃ by over half.", "The gradients are those of the magnetic state, whose order, uneven filling of the orbitals or slight distortion can give a site a gradient or an asymmetry that the structure's symmetry forbids. Where it makes a site's atoms differ, the largest is given. An NQR line leaves out the hyperfine field of that order, which would split it.", "The remaining notes are on the crystal's structure and ground state.", "A partly filled 5f shell has several states in r²SCAN, and a calculation can end in one that is up to 0.1 eV per atom above the lowest, with another gap and another ranking of the magnetic orders. In our tests, r²SCAN's volumes for metals with moments on plutonium ran from 6% too small to 10% too large.", "The ground state's moments on plutonium are the spins alone, without the orbital moments that spin–orbit coupling brings. The real moments on plutonium, and their order, may be quite different, and in many such metals they vanish.", "DFT can miss strong correlation in the 5f bands of plutonium, so the real states at the Fermi level may be quite different.", "r²SCAN can give a metal moments that are too large, or that the real one lacks, and can choose the wrong order."], "caution": "Some of these results are doubtful; see the notes after them.", "values": {"sites": {"Ca1": {"Vzz_1e21_V_per_m2": 2.65, "asymmetry": 0.0, "isotope": "43Ca", "quadrupole_coupling_size_MHz": 2.61, "highest_NQR_line_MHz": 0.559}, "Ca2": {"Vzz_1e21_V_per_m2": -2.36, "asymmetry": 0.0, "isotope": "43Ca", "quadrupole_coupling_size_MHz": 2.33, "highest_NQR_line_MHz": 0.499}, "Ca3": {"Vzz_1e21_V_per_m2": -1.87, "asymmetry": 0.44, "isotope": "43Ca", "quadrupole_coupling_size_MHz": 1.85, "highest_NQR_line_MHz": 0.388}, "Pu": {"Vzz_1e21_V_per_m2": null}, "N1": {"Vzz_1e21_V_per_m2": 0.33, "asymmetry": 0.0, "Vzz_axis": "along c", "isotope": "14N", "quadrupole_coupling_size_MHz": 0.165, "highest_NQR_line_MHz": 0.123}, "N2": {"Vzz_1e21_V_per_m2": -0.92, "asymmetry": 0.87, "Vzz_axis": "towards a neighbouring Ca", "isotope": "14N", "quadrupole_coupling_size_MHz": 0.457, "highest_NQR_line_MHz": 0.441}}}, "structure": {"cell": {"a": 6.954, "c": 16.965}, "sites": [["Ca", "3a", 0, 0, 0], ["Ca", "3b", 0, 0, 0.5], ["Ca", "9d", 0.5, 0, 0.5], ["Pu", "9e", 0.5, 0, 0], ["N", "6c", 0, 0, 0.2586], ["N", "18h", 0.1555, 0.8445, 0.5946]], "relaxed_in": "r²SCAN", "starting_structure": "a calculated one from the Alexandria database"}, "ground_state": {"method": "r²SCAN", "program": "dft", "energy_above_hull_meV_per_atom": 2, "magnetic_order": "ferromagnetic", "kind_of_order_is_decided_in_this_method": false}, "notes_on_the_results": {"notes": ["In 10²¹ V/m², Vzz comes out as +29.2 (asymmetry 0.88) at Pu. That isn't given as a value, since the f shell may be partly filled, and this calculation can't be relied on for which of its orbitals are filled.", "At N2, a coarser mesh of k-points changes the gradient by 14%.", "By Löwdin's projections, N1's p orbital along the axis of Vzz holds 1.37 electrons, and the two across it 1.36 each on average; N2's p orbital along the axis of Vzz holds 1.40 electrons, and the two across it 1.35 each on average. These counts move charge from anions to cations, so they compare only between sites with like neighbours, and to about 0.03 electron. In our tests an imbalance of under 0.2 electron followed the gradient poorly.", "At Ca1, Ca2 and Ca3, a coarser mesh of k-points may change the gradient by up to a quarter, or by 0.04 × 10²¹ V/m² where it is small.", "Where the asymmetry is near 1, Vzz's sign and axis say little.", "The remaining notes are on the crystal's structure and ground state.", "The magnetic order is undecided, since the lowest states are too close to rank with confidence.", "The ground state's bands, in r²SCAN, touch or overlap only slightly, and that functional can close a real gap.", "Spin–orbit coupling takes the ground state's density of states at the Fermi level from 0.15 to 0.21 per eV per atom."]}, "run_times": {"this_property": ["r²SCAN single point with electric field gradients, 2 runs (16 atoms, spin-polarised): 40 s (7×7×7 k-mesh) and 9.3 min (9×9×9 k-mesh) on 16 vCPUs.", "r²SCAN single point (16 atoms, 484 k-points, spin-polarised): 3.9 min on 16 vCPUs (Intel Xeon).", "Together these used 3.7 vCPU-hours."]}}